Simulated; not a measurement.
{"formula": "Sr2SnO(PO4)2", "space_group": "C2/c", "property": "Mössbauer parameters", "of": {"nucleus": "119Sn"}, "method": {"name": "r²SCAN", "program": "dft", "known_error": "In our tests its isomer shifts missed 27 measured ones by 0.12 mm/s on average, and its splittings were typically a quarter off, and too large for tin(II)."}, "notes": ["The parameters are for atoms at rest. Velocities are for the γ ray of 23.87 keV. The splitting has the sign of eQVzz, for the excited level's tabulated quadrupole moment Q of −132 mb (Stone, IAEA, INDC(NDS)-0833, 2021).", "The isomer shift is against CaSnO₃ or SnO₂, from the density at the nucleus by a straight line that is fitted to the measured shifts of 27 sites. How well it ranks similar crystals hasn't been tested.", "Spin–orbit coupling is left out, which can move the gradients at and beside Sn. In our tests it moved some heavy elements' by next to nothing, and Bi's in Bi₂Se₃ by over half.", "The remaining notes are on the crystal's structure and ground state.", "The gap in r²SCAN is typically 20 to 30% too narrow, by our tests."], "values": {"sites": {"Sn": {"isomer_shift_mm_per_s": 0.07, "quadrupole_splitting_mm_per_s": 1.91, "Vzz_1e21_V_per_m2": -23.0, "asymmetry": 0.04, "Vzz_axis": "towards a neighbouring O"}}}, "structure": {"cell": {"a": 7.436, "b": 16.054, "c": 6.966, "beta": 121.38}, "sites": [["Sr", "4e", 0, 0.1251, 0.25], ["Sr", "4e", 0, 0.5398, 0.25], ["Sn", "4c", 0.25, 0.25, 0], ["P", "4e", 0, 0.337, 0.25], ["P", "4e", 0, 0.926, 0.25], ["O", "4e", 0, 0.6973, 0.25], ["O", "8f", 0.1091, 0.1324, 0.9617], ["O", "8f", 0.1113, 0.3923, 0.4586], ["O", "8f", 0.1574, 0.2765, 0.2347], ["O", "8f", 0.1688, 0.0212, 0.7497]], "relaxed_in": "r²SCAN", "starting_structure": "a guess, made by putting other elements into another crystal's structure, and relaxing or resizing it with learned potentials"}, "ground_state": {"method": "r²SCAN", "program": "dft", "energy_above_hull_meV_per_atom": 0, "magnetic_order": "none"}, "notes_on_the_results": {"notes": ["By Löwdin's projections, Sn's valence shell holds 0.78 s and 1.41 p electrons, of which the p orbital along the axis of Vzz holds 0.48 electrons, and the two across it 0.46 each on average. These counts move charge from anions to cations, so they compare only between sites with like neighbours, and to about 0.03 electron. In our tests an imbalance of under 0.2 electron followed the gradient poorly. In a few test crystals an s electron was worth about +3.6 mm/s of shift, and a p electron −0.4."]}, "run_times": {"this_property": ["r²SCAN single point with electric field gradients (28 atoms, 120 k-points): 11 s on 16 vCPUs (AMD EPYC).", "r²SCAN single point (28 atoms, 120 k-points): 16 s on 16 vCPUs (AMD EPYC).", "Together these used 7.2 vCPU-minutes."]}}